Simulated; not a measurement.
{"formula": "InVBr3", "space_group": "Pnma", "property": "Bader charges", "method": {"name": "r²SCAN+U+rVV10 (U = 1 eV on V), with Bader's analysis of the density", "program": "our DFT code", "known_error": "In our tests on over 100 crystals, our DFT code's and VASP's mean charges of an element differed by 0.01 e in the median, and by about 0.3 e at most, in perchlorates, where our DFT code's match a calculation with all the electrons."}, "notes": ["A Bader charge is not an oxidation state: in a salt it's usually smaller, and in an alloy it also counts how the atoms share the space.", "Our own script averages the atoms' charges, and gives any maximum of the density on a bond between two like atoms of a non-metal or metalloid to those atoms.", "The remaining notes are on the crystal's structure and ground state.", "In our tests on five chlorides and bromides, the gap in r²SCAN with a U was up to 1.5 eV too narrow.", "r²SCAN+U+rVV10 can choose the wrong magnetic order, or give one to a crystal that really has none."], "values": {"mean_charges_e": {"In": 0.74, "V": 1.35, "Br": -0.7}, "mean_basin_volumes_Å3": {"In": 28.6, "V": 12.3, "Br": 32.3}}, "structure": {"cell": {"a": 9.201, "b": 3.915, "c": 15.305}, "sites": [["In", "4c", 0.0411, 0.25, 0.1734], ["V", "4c", 0.3445, 0.25, 0.9464], ["Br", "4c", 0.2221, 0.25, 0.792], ["Br", "4c", 0.327, 0.25, 0.5], ["Br", "4c", 0.4744, 0.25, 0.1027]], "relaxed_in": "r²SCAN+U+rVV10 (U = 1 eV on V)", "starting_structure": "a guess, made by putting other elements into another crystal's structure, and relaxing or resizing it with learned potentials"}, "ground_state": {"method": "r²SCAN+U+rVV10", "program": "our DFT code", "energy_above_hull_meV_per_atom": 8, "magnetic_order": "antiferromagnetic"}, "run_times": {"this_property": ["Our DFT code, r²SCAN+U+rVV10 single point with Bader charges (20 atoms, 72 k-points, spin-polarised): 85 s on 16 vCPUs (Intel Xeon)."]}}